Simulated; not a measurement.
{"property": "binding energies and charge levels of a defect pair", "host": "zinc-blende InP", "formula": "InP", "space_group": "F-43m", "defect": "Cd on a site of In next to Cd on a site of In", "symbol": "Cd_In–Cd_In", "method": "The defects' values and the gaps are calculated by DFT, and not measured. The main ones are the hybrid HSE06's, with r²SCAN's beside them where those were obtained. The program is the DFT code (and for some runs version 0.2.0), a plane-wave PAW code, at 420 eV, with one mean-value k-point in each supercell. In every functional the cell is held at r²SCAN's lattice, and the host's sites and the distances between them are r²SCAN's. At each charge r²SCAN relaxed many starts in the small cell (sites, bonds made or broken, spins and random moves), and the best of those in the main cell. HSE06 then relaxed the best few at the charges that might be stable, with further starts where a carrier might settle on one atom. In the main cell the lowest states' energies add r²SCAN's change from that k-point to a 2×2×2 mesh. Charged cells have Kumagai and Oba's correction (Phys. Rev. B 89, 195205), by our own code, with the static permittivity. Band edges are the perfect crystal's in the same functional, a hybrid's from a coarse mesh plus r²SCAN's change to a fine one, and they aren't shifted to the measured gap. As a check of the size, r²SCAN's lowest structures were relaxed again in the large cell. There is no spin–orbit coupling, dispersion term or vibrational energy. Each run's spin is collinear and fixed. Open shells with no net spin were tried only on dangling bonds in a covalent crystal, or where some moments had turned over by themselves. Holes on separate anions were mostly tried only with parallel spins, so their net spin is undecided.", "known_error": "Against 60 measured levels of pairs, most of them in Si and none a deep one in an oxide, this method's HSE06 missed by 0.09 eV on average and by at most 0.42, so close levels or spins may be in the wrong order, and 14 of the 60 came out metastable or at or beyond a band's edge. Against 18 measured binding energies HSE06 missed by 0.21 eV on average and by at most 0.74, nearly always binding too strongly. Other functionals' values weren't checked against measurements. Levels in wide-gap oxides and nitrides are probably less sure, since they move with the share of exact exchange. The large cell moved about 95% of r²SCAN's levels and bindings by 0.09 eV or less, though it tends to move a layered host's further. Searching 61 defects again, with three times the random moves, found a lower state in HSE06 for 5 of them, by 0.2 to 0.5 eV, and at 7 of 183 stable charges.", "definitions": "The two parts are nearest neighbours of their kinds of site, and an interstitial lies beside its partner or on an atom beside it. A binding energy is the separate parts' energy less the pair's, so it's positive where they attract. At a fixed charge the parts share it in the cheapest way that their counted states allow, which may leave a hole (h⁺) or an electron (e⁻) to the crystal. At a given Fermi level each has its own stable charge, and electrons come and go at that level. A neutral defect is the lowest of its neutral state and its charged ones with their carriers given to the crystal, at the band's edge or self-trapped. Each charge has the lowest sites, shape and spin that were found for it, so a level may join states on unlike sites. Levels are thermodynamic. Stable charges, structures and unlabelled values are HSE06's. A level at or just beyond an edge is of a localised state, and may lie inside the real gap, above all where HSE06's is too narrow. Another functional's values are for the same charges, from its own valence band, and may lie outside its own gap. They're left out where no such state was obtained in it, or its lowest isn't counted. A state isn't counted if a carrier has over 30% of its weight spread on the far half of the atoms, so shallow, hydrogen-like levels are missing, and such a donor or acceptor shows as charged across the gap. Nor is one in which the host breaks down at an extreme charge, by joining its anions with more holes than the parts bring or by further atoms leaving their sites, though most that have a milder charge's shape do count, as do most pairs with v_O at +2. Such states weren't searched in full. A state's energy is its cell's less the perfect cell's, with its electrons exchanged at the valence band's top and no reservoir for its atoms. Its nearest atoms are in Å from its middle. An atom's moment is the spin in its share of the cell, which can be a neighbour's dangling bond's. A small v is a vacancy.", "notes_with_values_in_HSE06_unless_they_name_another_method": ["Some of these results are doubtful; see the notes after them."], "band_gap_eV": {"HSE06": 1.35, "r2SCAN": 1.03}, "binding_energies": {"at_fixed_charge": [{"reaction": "Cd_In(-1) + Cd_In(-1) + 3 h⁺ → Cd_In–Cd_In(+1)", "binding_eV": {"HSE06": 0.12}}, {"reaction": "Cd_In(-1) + Cd_In(-1) + h⁺ → Cd_In–Cd_In(-1)", "binding_eV": {"HSE06": 0.05}}, {"reaction": "Cd_In(-1) + Cd_In(-1) → Cd_In–Cd_In(-2)", "binding_eV": {"HSE06": -0.3, "r2SCAN": -0.29, "r2SCAN_in_the_large_cell": -0.29}}], "by_fermi_level_in_HSE06": [{"fermi_level": "the valence band's top", "reaction": "Cd_In(-1) + Cd_In(-1) → Cd_In–Cd_In(+1) + 3 e⁻", "binding_eV": {"HSE06": 0.12}}, {"fermi_level": "mid-gap", "reaction": "Cd_In(-1) + Cd_In(-1) → Cd_In–Cd_In(-2)", "binding_eV": {"HSE06": -0.3}}, {"fermi_level": "the conduction band's bottom", "reaction": "Cd_In(-1) + Cd_In(-1) → Cd_In–Cd_In(-2)", "binding_eV": {"HSE06": -0.3}}], "between_neutral_defects_in_HSE06": {"binding_eV": {"HSE06": 0.05}, "with_their_carriers_in_the_crystal": ["Cd_In(-1)"]}, "further_apart_in_r2SCAN": {"charge": -2, "about": "Some pairings beyond nearest neighbours, on the nearest pair's kinds of site, each relaxed once at its spin, with no search. A negative energy means that it's bound more strongly.", "pairings": [{"sites_apart_Å": 5.91, "energy_above_the_nearest_pair_eV": {"r2SCAN": -0.1}}]}}, "stable_charges_in_HSE06": [1, -1, -2], "charge_transition_levels": [{"transition": "(+1/-1)", "above_valence_band_eV": {"HSE06": 0.04, "r2SCAN": -0.33}, "below_conduction_band_in_HSE06_eV": 1.32}, {"transition": "(-1/-2)", "above_valence_band_eV": {"HSE06": 0.35, "r2SCAN": 0.28, "r2SCAN_in_the_large_cell": 0.28}, "below_conduction_band_in_HSE06_eV": 1.0}], "levels_of_metastable_charges_between": [{"transition": "(+1/0)", "above_valence_band_eV": {"HSE06": 0.07}, "below_conduction_band_in_HSE06_eV": 1.29}, {"transition": "(0/-1)", "above_valence_band_eV": {"HSE06": 0.01}, "below_conduction_band_in_HSE06_eV": 1.34}], "parts_alone": {"Cd_In": {"stable_charges_in_HSE06": [-1], "charge_transition_levels": []}}, "states": [{"method": "HSE06, with r²SCAN's change to the finer mesh in its energy", "charge": 2, "stable_for_fermi_levels_eV": null, "net_spin_μB": 0, "structure": "One P lies between the sites, with 1 P at 2.13 Å, 2 In at 2.62 Å and 1 Cd at 2.72 Å. One P lies between the sites, with 1 P at 2.13 Å, 2 In at 2.62 Å and 1 Cd at 2.72 Å. One Cd lies on a 4-fold site of In, with 4 P at 2.50 to 2.72 Å. One Cd lies on a 4-fold site of In, with 4 P at 2.50 to 2.72 Å. A 4-fold site of P is empty, 1.14 Å from the P, 3.20 Å from the P and 4.96 Å from the Cd. A 4-fold site of P is empty, 3.18 Å from the P, 1.12 Å from the P and 2.72 Å from the Cd. The two empty sites are 4.18 Å apart.", "energy_eV": {"HSE06": -5308.882}, "of_which_Kumagai_Oba_correction_eV": 0.329}, {"method": "HSE06, with r²SCAN's change to the finer mesh in its energy", "charge": 1, "stable_for_fermi_levels_eV": [0.0, 0.04], "net_spin_μB": 1, "structure": "One P lies between the sites, with 1 P at 2.15 Å, 2 In at 2.62 Å and 1 Cd at 2.72 Å. One P lies between the sites, with 1 P at 2.15 Å, 2 In at 2.63 Å and 1 Cd at 2.70 Å. One Cd lies 0.50 Å from a 4-fold site of In, with 4 P at 2.46 to 2.72 Å. One Cd lies 0.44 Å from a 4-fold site of In, with 3 P at 2.50 to 2.51 Å. A 4-fold site of P is empty, 1.12 Å from the P, 3.20 Å from the P and 2.90 Å from the Cd. A 4-fold site of P is empty, 3.21 Å from the P, 1.14 Å from the P and 2.86 Å from the Cd. The two empty sites are 4.18 Å apart. Its largest moments, in μB, are 0.33 on P and 0.32 on P.", "energy_eV": {"HSE06": -5309.907}, "of_which_Kumagai_Oba_correction_eV": 0.089, "nearest_atoms": ["P -1.30 -1.30 0.95", "P 0.22 0.22 0.96", "Cd -0.51 -0.51 -1.52", "Cd 2.66 2.66 -1.30", "P -2.09 1.04 -2.60", "P 1.04 -2.09 -2.60", "P 0.87 3.91 -2.53", "P 3.90 0.87 -2.53", "P 3.90 3.90 0.49", "In -0.35 -3.49 2.05", "In -3.49 -0.35 2.05", "In 2.43 -0.70 2.04", "In -0.71 2.43 2.04", "In -3.76 -3.76 -1.35"], "next_state_found": {"method": "HSE06", "higher_by_eV": {"HSE06": 0.4}, "net_spin_μB": 1, "structure": "One P lies between the sites, with 1 P at 2.17 Å, 2 In at 2.59 to 2.62 Å and 1 Cd at 2.65 Å. One P lies between the sites, with 1 P at 2.17 Å, 1 In at 2.60 Å and 2 Cd at 2.66 to 2.70 Å. One Cd lies 0.50 Å from a 4-fold site of In, with 4 P at 2.46 to 2.70 Å. One Cd lies on a 4-fold site of In, with 4 P at 2.53 to 2.66 Å. A 4-fold site of P is empty, 1.02 Å from the P, 3.12 Å from the P and 2.81 Å from the Cd. A 4-fold site of P is empty, 3.29 Å from the P, 1.21 Å from the P and 2.93 Å from the Cd. The two empty sites are 4.18 Å apart. Its largest moments, in μB, are 0.42 on P, 0.19 on P and 0.11 on P."}}, {"method": "HSE06, with r²SCAN's change to the finer mesh in its energy", "charge": 0, "stable_for_fermi_levels_eV": null, "net_spin_μB": 0, "structure": "One P lies between the sites, with 1 P at 2.28 Å, 1 Cd at 2.57 Å and 2 In at 2.58 Å. One Cd lies 0.56 Å from a 4-fold site of In, with 4 P at 2.47 to 2.66 Å. One Cd lies 0.38 Å from a 4-fold site of In, with 3 P at 2.50 to 2.52 Å. A 4-fold site of P is empty, 1.06 Å from the P, 2.88 Å from the Cd and 2.93 Å from the Cd. Of the host's other atoms, these have drawn apart: In–P from 2.56 to 3.82 Å.", "energy_eV": {"HSE06": -5309.842}, "of_which_Kumagai_Oba_correction_eV": 0}, {"method": "HSE06, with r²SCAN's change to the finer mesh in its energy", "charge": -1, "stable_for_fermi_levels_eV": [0.04, 0.35], "net_spin_μB": 1, "structure": "One Cd lies on a 4-fold site of In, with 4 P at 2.55 to 2.60 Å. One Cd lies on a 4-fold site of In, with 4 P at 2.55 to 2.60 Å. Those two atoms are 4.14 Å apart. Its largest moments, in μB, are 0.31 on P, 0.10 on P and 0.10 on P.", "energy_eV": {"HSE06": -5309.834}, "of_which_Kumagai_Oba_correction_eV": 0.09, "nearest_atoms": ["Cd -1.46 0.00 1.46", "Cd 1.46 0.00 -1.46", "P -0.03 1.44 -2.95", "P -2.96 1.44 -0.02", "P 2.95 1.44 0.03", "P 0.02 1.44 2.96", "P 2.93 -1.55 -2.93", "P -2.93 -1.55 2.93", "P 0.00 -1.58 0.00"]}, {"method": "HSE06, with r²SCAN's change to the finer mesh in its energy", "charge": -2, "stable_for_fermi_levels_eV": [0.35, 1.35], "net_spin_μB": 0, "structure": "One Cd lies on a 4-fold site of In, with 4 P at 2.53 to 2.58 Å. One Cd lies on a 4-fold site of In, with 4 P at 2.53 to 2.58 Å. Those two atoms are 4.14 Å apart.", "energy_eV": {"HSE06": -5309.487}, "of_which_Kumagai_Oba_correction_eV": 0.333, "nearest_atoms": ["Cd -1.47 0.00 1.46", "Cd 1.47 0.00 -1.46", "P 0.00 -1.46 0.00", "P 2.96 -1.46 -2.97", "P -2.97 -1.46 2.96", "P -2.95 1.51 0.00", "P -0.01 1.51 -2.95", "P 2.95 1.51 0.01", "P 0.00 1.51 2.95"]}], "search": {"charges_tried": [-4, -3, -2, -1, 0, 1, 2], "r2SCAN_relaxations_in_the_small_cell": 343, "r2SCAN_relaxations_in_the_main_cell": 34, "HSE06_relaxations": 10}, "host_crystal": {"lattice": "relaxed in r²SCAN", "primitive_cell_Å": ["2.9536 -2.9536 0.0000", "-2.9536 0.0000 -2.9536", "2.9536 2.9536 0.0000"], "atoms_Å": ["In 0.0000 0.0000 0.0000", "P 1.4768 -1.4768 -1.4768"], "static_permittivity_in_r2SCAN_xx_yy_zz": [12.7, 12.7, 12.7], "supercells": {"small": {"atoms": 64, "nearest_image_Å": 11.8}, "main": {"atoms": 216, "nearest_image_Å": 17.7, "matrix": [[-3, -6, -3], [-3, 0, 3], [-3, 0, -3]], "k_point": [0.23, -0.23, -0.25]}, "large": {"atoms": 512, "nearest_image_Å": 23.6}}}, "notes_on_the_results": {"notes_with_values_in_HSE06_unless_they_name_another_method": ["Cd_In–Cd_In(+1) has more of the host's atoms off their sites than at -2, so its further carriers may be held by the rearranged host as much as by the defect.", "Cd_In–Cd_In(0) has more of the host's atoms off their sites than at -2, so its further carriers may be held by the rearranged host as much as by the defect."]}, "run_times": ["search of many r²SCAN relaxations, four at a time, in the small cell, 9 runs (64 atoms): 795 to 2,878 s each on 16 vCPUs (AMD EPYC).", "r²SCAN relaxation, in the main cell, 36 runs: 4 to 15 s each on one H100.", "HSE06 band edges, in the primitive cell (2 atoms): 10 s on 32 vCPUs (AMD EPYC).", "r²SCAN band edges, in the primitive cell, 2 runs (2 atoms): 5 to 24 s each on 32 vCPUs (AMD EPYC).", "HSE06 relaxation, in the main cell, 11 runs: 12 to 40 s each on one H100.", "r²SCAN single point, in the main cell on 2×2×2 k-points, 18 runs: 8 to 16 s each on one H100.", "r²SCAN single point, in the main cell, 6 runs: 4 to 6 s each on one H100.", "r²SCAN relaxation, in the large cell, 5 runs: 12 to 84 s each on one H100."]}